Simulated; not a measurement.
{"material": "A free film of polar orthorhombic (Pca2₁) HfO2 with (111) faces, 5 layers of cations thick, at its crystal's own lattice, with 1 × (O replaced by N on the polarisation's positive face and O replaced by F on its negative one) in the cell", "series": ["A free film of polar orthorhombic (Pca2₁) HfO2 with (111) faces, 5 layers of cations thick, at its crystal's own lattice. What changes is what cancels the polarisation's bound charge.", "A free film of a compound in the phase polar orthorhombic (Pca2₁) with (111) faces, 5 layers of cations thick, at its crystal's own lattice, with 1 × (O replaced by N on the polarisation's positive face and O replaced by F on its negative one) in the cell. What changes is the compound."], "method": "Plane-wave PAW DFT in VASP 6.6.1, with static nuclei and a 600 eV cutoff, on a neutral periodic film of Hf20O38FN with 14 Å of vacuum and a dipole correction. It was cut from the crystal's r²SCAN+rVV10 structure (indexed on a cell of 5.225, 5.015 and 5.038 Å at 90.0°, 90.0° and 90.0°), with a face of 7.108 × 7.242 Å at 60.8°. Energies are on a 1×2 k-mesh that is shifted off Γ. Levels are on a 2×2 one with Γ, which can miss a band's edge, and so are HSE06's energies, as differences from r²SCAN+rVV10's. One-shot HSE06 is HSE06's energy and levels on r²SCAN+rVV10's orbitals, without self-consistency. There is no vibrational energy, substrate or electrode. The learned potential PET-MAD, with an electrostatic term of ours, relaxed 805 arrangements of a face on 1 cut of the crystal, with the inside held, and then 44 whole films. It also relaxed 1 start made from the forms that like films take at another thickness or strain, in a smaller cell or in a like compound. This film comes from such a start. With steps from PET-MAD, r²SCAN+rVV10 relaxed 7 structures, and this is the lowest that keeps the phase. The others ended +0.19, +0.20, +0.25, +0.25, +0.26 and +0.32 eV from it. No larger cell was searched, and no other phase unless this film or a like one fell into it. Every atom was free, with no symmetry. The other functionals' values are single points on that structure and on its crystal's. By our own marks, a film keeps its phase if at most a twentieth of its middle layers' bonds break, as few are new, and as vectors they lie within 0.35 Å of the crystal's on average. A bond that moves by over 1.2 Å counts as broken.", "known_errors": ["We have no measured energy for this sort of ending.", "The crystals' ionisation energies in HSE06, one-shot or self-consistent, against 9 from photoemission on oxides and GaN: 7% off on average (our mark is 10%), and 3 are too large in size; the changes between them are 71% off (mark 50%), and 24 of 27 go the right way. This missed our marks.", "A search with twice the effort, from another seed, found a lower form, by over 0.02 J/m², in 3 of 34 films with an ending or moved ions that keep their phase. The largest gain was 0.09 J/m², or 8% of their mean surface energy.", "The records give the forms so found, but a film with no such start may have missed as much.", "In PBEsol, Quantum ESPRESSO's energies for each area differ from VASP's by 1.1% on average, in 82 of our bare films.", "On average over the 348 of our bare HfO2 films that had both, one-shot HSE06 differs from self-consistent HSE06 by 0.3% in the energy for each area, +0.05 eV (+0.6%) in the ionisation energy and +0.13 eV (+2.5%) in the gap.", "Another code, our DFT code, with its own PAW files, puts the polar, antipolar and tetragonal crystals' r²SCAN+rVV10 energies over the monoclinic's within 2.1 meV per cation of VASP's, and within 3.5%."], "thickness_at_the_crystal's_density_nm": 1.47, "r²SCAN+rVV10_phase": "Of the 53 bonds that its middle has as cut, it has broken 0, and it has made 0 new. As vectors they lie 0.03 Å from the crystal's. The coordination there is 6.8. So it keeps its phase.", "energies": {"about": "The film's energy over that of its crystal and the gases, for the area of its two faces, so it's their mean. The cell takes up 1 HF and 1 NH3 and gives off 2 H2O, as free molecules at 0 K.", "surface_energy_J_per_m2": {"r²SCAN+rVV10": 1.753, "r²SCAN": 1.496, "PBEsol": 1.397, "LDA": 1.649, "one-shot HSE06": 1.338, "spread_as_percent_of_the_main_value": 24}, "the_compound's_usual_phase": "monoclinic (P2₁/c)", "the_film's_energy_over_that_phase's_crystal_and_the_gases_meV_per_cation": {"r²SCAN+rVV10": 536.2, "r²SCAN": 481.1, "PBEsol": 451.8, "LDA": 510.9, "one-shot HSE06": 447.1}, "its_own_crystal's_part_of_that_meV_per_cation": {"r²SCAN+rVV10": 44.8, "r²SCAN": 61.7, "PBEsol": 60.0, "LDA": 48.6, "one-shot HSE06": 71.9}, "energy_of_the_change_from_the_bare_film_eV": {"for": "each pair of charges", "r²SCAN+rVV10": -0.057, "r²SCAN": -0.032, "PBEsol": -0.138, "LDA": -0.111, "one-shot HSE06": -0.103, "methods_agree_on_the_sign": "yes"}}, "r²SCAN+rVV10_stress": {"about": "The film's stress beyond its crystal's, as the mean of its two faces. It's positive where a face would shrink, and x is along the cell's first axis.", "surface_stress_N_per_m": {"xx": 3.96, "yy": 3.54, "xy": 0.27}}, "r²SCAN+rVV10_polarisation": {"the_crystal's_bound_charge_by_formal_charges": "0.91 e on each face of the cell (33 μC/cm²), positive on the bottom", "opposite_charge_of_the_moved_ions_e": 1, "cations'_mean_shift_against_the_anions_along_x_y_and_the_normal_A": {"in_the_crystal": [0.204, -0.114, -0.168], "in_the_film's_middle": [0.195, -0.115, -0.18]}, "about_that_shift": "The film's is the crystal's, plus the mean change in each middle cation's offset from the centre of the 8 anions that are its nearest in the unstrained crystal. ", "that_shift_in_the_middle_along_the_crystal's_as_percent_of_it": 101}, "levels_eV": {"the_top's_vacuum_over_the_bottom's": {"r²SCAN+rVV10": 0.3, "r²SCAN": 0.3, "PBEsol": 0.29, "LDA": 0.31}, "about_the_edges": "Against the vacuum beside each face. The film's own edges are its last filled and first empty levels, wherever in the film they lie. The crystal's edges are those of the bulk, placed by the mean potential at the middle layers' cations, so they leave out surface states and confinement.", "the_film's_own_edges": {"r²SCAN+rVV10": {"top": {"ionisation_energy": 7.03, "electron_affinity": 2.45}, "bottom": {"ionisation_energy": 6.73, "electron_affinity": 2.15}, "gap": 4.59}, "one-shot HSE06": {"top": {"ionisation_energy": 7.68, "electron_affinity": 2.01}, "bottom": {"ionisation_energy": 7.38, "electron_affinity": 1.71}, "gap": 5.67}}, "the_crystal's_edges": {"r²SCAN+rVV10": {"top": {"ionisation_energy": 7.26, "electron_affinity": 2.29}, "bottom": {"ionisation_energy": 6.97, "electron_affinity": 1.99}, "gap": 4.98}, "one-shot HSE06": {"top": {"ionisation_energy": 8.01, "electron_affinity": 1.78}, "bottom": {"ionisation_energy": 7.72, "electron_affinity": 1.49}, "gap": 6.23}}, "change_in_the_crystal's_ionisation_energy_from_the_bare_film_as_the_faces'_mean": {"r²SCAN+rVV10": -0.29, "one-shot HSE06": -0.28, "methods_agree_on_the_sign": "yes"}}, "r²SCAN+rVV10_structure": {"about": "Coordinations are Hoppe's effective ones, with their weighted bond lengths. An anion's charge is Bader's, with its hydrogens'. A face's anions are those down to 1.2 Å under its outer layer of cations.", "space_group_within_0.05_A": "P1", "its_cut_leaves_two_like_faces": false, "the_crystal": {"coordination": 6.8, "bond_A": 2.131, "bader_charge_e": 2.67, "anions": ["4 O on 3 cations at 2.10 Å, -1.32 e", "4 O on 4 cations at 2.17 Å, -1.34 e"]}, "layers_of_cations_from_the_top": {"coordination": [5.9, 6.8, 6.8, 6.8, 5.6], "bond_A": [2.105, 2.13, 2.13, 2.141, 2.107], "bader_charge_e": [2.65, 2.67, 2.66, 2.63, 2.61]}, "spacings_between_them_A": [2.927, 2.945, 2.943, 2.908], "their_changes_from_the_crystal's_percent": [-0.4, 0.2, 0.1, -1.1], "each_face's_anions_and_any_foreign_ones_inside": {"top": ["1 F on 2 cations at 2.16 Å, -0.77 e", "1 O on 2 cations at 1.99 Å, -1.26 e", "4 O on 3 cations at 2.14 Å, -1.33 e", "2 O on 4 cations at 2.17 Å, -1.33 e"], "bottom": ["2 O on 2 cations at 2.05 Å, -1.31 e", "4 O on 3 cations at 2.14 Å, -1.34 e", "2 O on 4 cations at 2.16 Å, -1.35 e"], "inside": ["1 N on 4 cations at 2.12 Å, -1.65 e"]}, "cell_A": [[7.108, 0.0, 0.0], [3.538, 6.319, 0.0], [0.0, 0.0, 28.0]], "fractional_positions": {"F": "0.2533 0.2614 0.7496", "O": "0.7387 0.9599 0.7383; 0.3092 0.8617 0.7314; 0.7968 0.3324 0.7297; 0.1450 0.6352 0.7142; 0.6697 0.6826 0.6859; 0.1317 0.1806 0.6733; 0.5081 0.2687 0.6729; 0.9312 0.9488 0.6446; 0.3985 0.6467 0.6340; 0.9879 0.5420 0.6298; 0.4745 0.9910 0.6255; 0.8029 0.3358 0.6068; 0.3297 0.3608 0.5811; 0.7947 0.8584 0.5699; 0.1785 0.9472 0.5671; 0.5847 0.6325 0.5388; 0.0525 0.3380 0.5295; 0.6484 0.2254 0.5254; 0.1344 0.6757 0.5199; 0.4618 0.0189 0.5022; 0.9908 0.0429 0.4764; 0.4529 0.5404 0.4635; 0.8358 0.6350 0.4623; 0.2447 0.3130 0.4337; 0.7089 0.0276 0.4253; 0.3063 0.9090 0.4202; 0.7950 0.3586 0.4153; 0.1209 0.7053 0.3949; 0.1089 0.2216 0.3573; 0.5012 0.3139 0.3548; 0.9007 0.0092 0.3288; 0.3770 0.6895 0.3151; 0.9829 0.5767 0.3133; 0.4448 0.0462 0.3089; 0.7702 0.3987 0.2751; 0.3076 0.3898 0.2569; 0.7695 0.9063 0.2549; 0.1402 0.0047 0.2504", "Hf": "0.9805 0.9949 0.7125; 0.9859 0.4694 0.7037; 0.4732 0.0139 0.7034; 0.4716 0.5443 0.7030; 0.6638 0.6727 0.6056; 0.6486 0.1627 0.6040; 0.1441 0.2120 0.5993; 0.1306 0.7037 0.5953; 0.3239 0.3533 0.5007; 0.3126 0.8416 0.4972; 0.8001 0.8995 0.4948; 0.7901 0.3875 0.4907; 0.9815 0.0386 0.3973; 0.9708 0.5274 0.3918; 0.4632 0.5848 0.3886; 0.4527 0.0659 0.3855; 0.6524 0.7221 0.2964; 0.6138 0.2161 0.2863; 0.1263 0.2558 0.2842; 0.0928 0.7806 0.2808", "N": "0.6519 0.7280 0.3690"}}, "run_times": ["a crystal's r²SCAN+rVV10 relaxation in VASP, with steps from PET-MAD (12 atoms): 430 s on 8 vCPUs (AMD EPYC).", "a search of the faces with the learned potential PET-MAD, 5 runs (60 atoms): 245 to 539 s each on 16 vCPUs (AMD EPYC, Intel Xeon).", "a film's r²SCAN+rVV10 relaxation in VASP, with steps from PET-MAD, 10 runs (60 atoms): 607 to 972 s each on 16 vCPUs (AMD EPYC, Intel Xeon).", "relaxations with the learned potential PET-MAD, 3 runs (60 atoms): 26 to 81 s each on 8 vCPUs (AMD EPYC, Intel Xeon).", "a film's single points in VASP, in r²SCAN+rVV10, r²SCAN, PBEsol and the LDA, with Bader's charges by critic2, 2 runs (60 atoms): 958 to 1,229 s each on 16 vCPUs (AMD EPYC, Intel Xeon).", "a film's one-shot HSE06 single point in VASP, after one in r²SCAN+rVV10, 2 runs (60 atoms): 911 to 1,053 s each on 16 vCPUs (AMD EPYC).", "a crystal's single points in VASP, in r²SCAN+rVV10, r²SCAN, PBEsol and the LDA, with Bader's charges by critic2, 2 runs (12 atoms): 207 to 257 s each on 8 vCPUs (AMD EPYC).", "a crystal's one-shot HSE06 single point in VASP, after one in r²SCAN+rVV10, 3 runs (12 atoms): 124 to 188 s each on 8 vCPUs (AMD EPYC).", "a crystal's r²SCAN+rVV10 relaxation in VASP, with steps from PET-MAD (12 atoms): 473 s on 16 vCPUs (AMD EPYC).", "a crystal's single points in VASP, in r²SCAN+rVV10, r²SCAN, PBEsol and the LDA, with Bader's charges by critic2 (12 atoms): 176 s on 16 vCPUs (AMD EPYC).", "a molecule's r²SCAN+rVV10 relaxation in VASP, and its single points in the other functionals, 3 runs (2 to 4 atoms): 344 to 496 s each on 16 vCPUs (AMD EPYC, Intel Xeon)."]}